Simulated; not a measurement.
{"formula": "YMgGaGe2", "space_group": "P3m1", "property": "band gap", "method": {"name": "HSE06, without phonons or spin–orbit coupling", "program": "dft", "known_error": "In our tests HSE06 closed several narrow gaps, of up to 0.3 eV, and an optical one of 0.75 eV. A zero can also be false where the real crystal has a lower symmetry."}, "structure": {"cell": {"a": 4.259, "c": 6.911}, "sites": [["Y", "1a", 0, 0, 0], ["Mg", "1b", "1/3", "2/3", 0.359], ["Ga", "1c", "2/3", "1/3", 0.6199], ["Ge", "1b", "1/3", "2/3", 0.7521], ["Ge", "1c", "2/3", "1/3", 0.2367]], "relaxed_in": "r²SCAN", "starting_structure": "a guess, made by putting other elements into another crystal's structure, and relaxing or resizing it with learned potentials"}, "values": {"band_gap_eV": 0.0}, "ground_state": {"method": "r²SCAN", "program": "dft", "energy_above_hull_meV_per_atom": 3, "band_gap_eV": 0.0, "magnetic_order": "none"}, "notes_on_the_results": {"notes": ["The valence and conduction bands overlap, by at least 0.41 eV."]}, "run_times": {"this_property": ["HSE06 single point with band energies (5 atoms, 196 k-points, bands at 6 k-points): 42 s on 16 vCPUs (AMD EPYC)."]}}